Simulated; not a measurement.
{"material": "Pd(001) on B-ended TiB₂(0001) (aluminium diboride structure)", "family": "metal films on ceramics with which they would react", "design": {"metal": "Pd(001)", "substrate": "TiB2(0001):B"}, "interface": "Pd(001) on B-ended TiB₂(0001) (aluminium diboride structure)", "metal_structure": "fcc", "model": "A clean film on a clean face, at 0 K. It is strained to a common cell with at least six of its atoms to a layer, and never to a smaller one or a multiple of that, even where the two lattices match, so it usually meets the face at many different sites. The work of adhesion is the work to part them, or twice the metal's surface energy if that is less. The contact angle follows from it by the Young–Dupré equation.", "method": "r²SCAN+rVV10 with PAW at 450 eV, in the DFT code. The learned potential PET-MAD searched for the face's reconstruction and the film's placing, and DFT relaxed the lowest that it found, with the ceramic's lower half held and the film's outer layers rigid. There is no dipole correction. Each material's crystal and surface energy, and an insulator's band edges, were calculated once beforehand, and aren't among this design's timed runs.", "check_against_measurements": {"summary": "This method failed its check. On 45 pairs that would react, changes in the work of adhesion were 1.3 J/m² from those of liquid drops, mostly read at second hand, where 0.45 was allowed and predicting none gives 0.94. Under half of the large changes had the right sign. The drops' works were divided by 0.78, for temperature. A real drop lies on the products of its reaction, while this film lies on the unreacted crystal. The angle was not scored, and the height and any barrier are unchecked.", "properties": {}}, "known_limit": "The work to part is the strained film's, while the metal's surface energy is the unstrained one. The contact angle, the cap on the work of adhesion and any interface energy therefore mix the two, and may be biased where the strain changes the film's area by over 5%, as it does in this cell. The size of that bias wasn't calculated.", "work_of_adhesion_J_per_m2": 4.2, "work_to_part_J_per_m2": 4.74, "work_to_part_before_sides_relax_J_per_m2": 4.98, "work_to_part_by_PET_MAD_J_per_m2": 3.65, "given_back_as_sides_relax_J_per_m2": {"film": 0.22, "ceramic": 0.02}, "contact_angle_degrees": 0, "metal_surface_energy_J_per_m2": 2.1, "ceramic_surface_energy_mean_of_both_faces_J_per_m2": 4.68, "first_layer_above_highest_ceramic_atom_angstrom": 1.76, "first_layer_to_nearest_ceramic_atom": {"Pd–Ti": {"least_angstrom": 3.14, "mean_angstrom": 3.37, "film_atoms": 10, "film_atoms_near_the_least": 7, "near_means_within_angstrom": 0.35}, "Pd–B": {"least_angstrom": 2.18, "mean_angstrom": 2.25, "film_atoms": 10, "film_atoms_near_the_least": 10, "near_means_within_angstrom": 0.35}}, "in_the_top_angstrom_of_a_cell_of_the_bare_face": "2 B", "area_angstrom2": 71.2, "film_principal_strains": [-0.0115, -0.0488], "angle_as_laid_between_film_shortest_in_plane_bond_and_face_shortest_repeat_degrees": 0.0, "k_mesh": [5, 2, 1], "structure_relaxed_by_PET_MAD": {"cell_angstrom": [[0.0, 5.235, 0.0], [-13.601, 2.618, 0.0], [0.0, 0.0, 26.823]], "elements": ["Ti", "Ti", "Ti", "Ti", "Ti", "Ti", "Ti", "Ti", "Ti", "B", "B", "B", "B", "B", "B", "B", "B", "B", "B", "B", "B", "B", "B", "B", "B", "B", "B", "Ti", "Ti", "Ti", "Ti", "Ti", "Ti", "Ti", "Ti", "Ti", "B", "B", "B", "B", "B", "B", "B", "B", "B", "B", "B", "B", "B", "B", "B", "B", "B", "B", "Ti", "Ti", "Ti", "Ti", "Ti", "Ti", "Ti", "Ti", "Ti", "B", "B", "B", "B", "B", "B", "B", "B", "B", "B", "B", "B", "B", "B", "B", "B", "B", "B", "Pd", "Pd", "Pd", "Pd", "Pd", "Pd", "Pd", "Pd", "Pd", "Pd", "Pd", "Pd", "Pd", "Pd", "Pd", "Pd", "Pd", "Pd", "Pd", "Pd", "Pd", "Pd", "Pd", "Pd", "Pd", "Pd", "Pd", "Pd", "Pd", "Pd", "Pd", "Pd", "Pd", "Pd", "Pd", "Pd", "Pd", "Pd", "Pd", "Pd"], "positions_angstrom": [[-10.579, 2.618, 5.5], [-12.09, 5.235, 5.5], [-7.556, 2.618, 5.5], [-9.067, 5.235, 5.5], [-4.534, 2.618, 5.5], [-6.045, 5.235, 5.5], [-13.601, 2.618, 5.5], [-1.511, 2.618, 5.5], [-3.022, 5.235, 5.5], [-10.579, 4.363, 7.03], [-12.09, 6.98, 7.03], [-7.556, 4.363, 7.03], [-9.068, 1.745, 7.03], [-4.534, 4.363, 7.03], [-6.045, 1.745, 7.03], [0.0, 1.745, 7.03], [-1.511, 4.363, 7.03], [-3.022, 1.745, 7.03], [-9.068, 3.49, 7.03], [-10.579, 6.108, 7.03], [-6.045, 3.49, 7.03], [-7.556, 6.108, 7.03], [-3.022, 3.49, 7.03], [-4.534, 0.873, 7.03], [-12.09, 3.49, 7.03], [0.0, 3.49, 7.03], [-1.511, 0.873, 7.03], [-10.579, 2.618, 8.648], [-12.09, 5.235, 8.648], [-7.556, 2.618, 8.648], [-9.068, 5.235, 8.648], [-4.534, 2.618, 8.648], [-6.045, 5.235, 8.648], [0.0, 0.0, 8.648], [-1.511, 2.618, 8.648], [-3.022, 5.235, 8.648], [-10.578, 4.363, 10.25], [-12.09, 6.98, 10.256], [-7.554, 4.363, 10.253], [-9.066, 1.744, 10.255], [-4.532, 4.362, 10.261], [-6.042, 1.744, 10.261], [0.0, 1.745, 10.254], [-1.512, 4.362, 10.261], [-3.021, 1.744, 10.262], [-9.066, 3.491, 10.254], [-10.578, 6.108, 10.248], [-6.042, 3.49, 10.259], [-7.554, 6.108, 10.252], [-3.021, 3.49, 10.26], [-4.533, 0.872, 10.259], [-12.09, 3.491, 10.254], [0.0, 3.49, 10.253], [-1.512, 0.873, 10.259], [-10.576, 2.618, 11.882], [-12.086, 5.236, 11.884], [-7.558, 2.618, 11.888], [-9.069, 5.236, 11.883], [-4.532, 2.617, 11.906], [-6.046, 5.234, 11.901], [0.005, 0.001, 11.889], [-1.508, 2.616, 11.903], [-3.022, 5.235, 11.907], [-10.577, 4.356, 13.396], [-12.08, 6.986, 13.409], [-7.569, 4.354, 13.4], [-9.075, 1.75, 13.409], [-4.536, 4.353, 13.433], [-6.059, 1.748, 13.419], [0.015, 1.736, 13.404], [-1.497, 4.365, 13.419], [-3.021, 1.737, 13.434], [-9.074, 3.485, 13.407], [-10.577, 6.115, 13.391], [-6.057, 3.486, 13.421], [-7.569, 6.116, 13.396], [-3.012, 3.498, 13.415], [-4.544, 0.882, 13.412], [-12.08, 3.485, 13.407], [0.016, 3.499, 13.398], [-1.5, 0.87, 13.419], [-3.476, 5.312, 15.172], [-4.028, 7.93, 15.198], [-6.66, 7.854, 15.36], [-9.255, 7.86, 15.401], [-11.834, 7.857, 15.398], [-14.435, 7.861, 15.343], [-6.225, 5.237, 14.996], [-9.109, 5.243, 14.975], [-12.033, 10.476, 14.976], [-14.903, 10.479, 15.007], [-2.403, 3.95, 17.299], [-2.388, 6.587, 17.31], [-5.109, 6.56, 17.304], [-7.838, 6.53, 17.336], [-10.557, 6.534, 17.343], [-13.278, 6.529, 17.33], [-5.124, 9.202, 17.316], [-7.841, 9.196, 17.333], [-10.556, 9.205, 17.335], [-13.271, 9.193, 17.331], [-3.757, 5.252, 19.377], [-3.757, 7.87, 19.377], [-6.477, 7.87, 19.377], [-9.198, 7.87, 19.377], [-11.918, 7.87, 19.377], [-14.638, 7.87, 19.377], [-6.477, 5.252, 19.377], [-9.198, 5.252, 19.377], [-11.918, 10.487, 19.377], [-14.638, 10.487, 19.377], [-2.397, 3.943, 21.323], [-2.397, 6.561, 21.323], [-5.117, 6.561, 21.323], [-7.838, 6.561, 21.323], [-10.558, 6.561, 21.323], [-13.278, 6.561, 21.323], [-5.117, 9.178, 21.323], [-7.838, 9.178, 21.323], [-10.558, 9.178, 21.323], [-13.278, 9.178, 21.323]]}, "structure_relaxed_by_DFT": {"cell_angstrom": [[0.0, 5.235, 0.0], [-13.601, 2.618, 0.0], [0.0, 0.0, 26.823]], "elements": ["Ti", "Ti", "Ti", "Ti", "Ti", "Ti", "Ti", "Ti", "Ti", "B", "B", "B", "B", "B", "B", "B", "B", "B", "B", "B", "B", "B", "B", "B", "B", "B", "B", "Ti", "Ti", "Ti", "Ti", "Ti", "Ti", "Ti", "Ti", "Ti", "B", "B", "B", "B", "B", "B", "B", "B", "B", "B", "B", "B", "B", "B", "B", "B", "B", "B", "Ti", "Ti", "Ti", "Ti", "Ti", "Ti", "Ti", "Ti", "Ti", "B", "B", "B", "B", "B", "B", "B", "B", "B", "B", "B", "B", "B", "B", "B", "B", "B", "B", "Pd", "Pd", "Pd", "Pd", "Pd", "Pd", "Pd", "Pd", "Pd", "Pd", "Pd", "Pd", "Pd", "Pd", "Pd", "Pd", "Pd", "Pd", "Pd", "Pd", "Pd", "Pd", "Pd", "Pd", "Pd", "Pd", "Pd", "Pd", "Pd", "Pd", "Pd", "Pd", "Pd", "Pd", "Pd", "Pd", "Pd", "Pd", "Pd", "Pd"], "positions_angstrom": [[-10.579, 2.618, 5.5], [-12.09, 5.235, 5.5], [-7.556, 2.618, 5.5], [-9.067, 5.235, 5.5], [-4.534, 2.618, 5.5], [-6.045, 5.235, 5.5], [-13.601, 2.618, 5.5], [-1.511, 2.618, 5.5], [-3.022, 5.235, 5.5], [-10.579, 4.363, 7.03], [-12.09, 6.98, 7.03], [-7.556, 4.363, 7.03], [-9.068, 1.745, 7.03], [-4.534, 4.363, 7.03], [-6.045, 1.745, 7.03], [0.0, 1.745, 7.03], [-1.511, 4.363, 7.03], [-3.022, 1.745, 7.03], [-9.068, 3.49, 7.03], [-10.579, 6.108, 7.03], [-6.045, 3.49, 7.03], [-7.556, 6.108, 7.03], [-3.022, 3.49, 7.03], [-4.534, 0.873, 7.03], [-12.09, 3.49, 7.03], [0.0, 3.49, 7.03], [-1.511, 0.873, 7.03], [-10.579, 2.618, 8.648], [-12.09, 5.235, 8.648], [-7.556, 2.618, 8.648], [-9.068, 5.235, 8.648], [-4.534, 2.618, 8.648], [-6.045, 5.235, 8.648], [0.0, 0.0, 8.648], [-1.511, 2.618, 8.648], [-3.022, 5.235, 8.648], [-10.579, 4.364, 10.254], [-12.09, 6.982, 10.25], [-7.556, 4.364, 10.255], [-9.068, 1.747, 10.25], [-4.534, 4.364, 10.256], [-6.045, 1.746, 10.254], [-0.0, 1.746, 10.255], [-1.512, 4.364, 10.255], [-3.023, 1.746, 10.256], [-9.068, 3.492, 10.25], [-10.579, 6.109, 10.254], [-6.045, 3.492, 10.254], [-7.556, 6.109, 10.255], [-3.022, 3.492, 10.257], [-4.534, 0.874, 10.257], [-12.09, 3.492, 10.251], [-0.0, 3.492, 10.255], [-1.511, 0.874, 10.255], [-10.578, 2.62, 11.879], [-12.088, 5.238, 11.874], [-7.562, 2.62, 11.882], [-9.069, 5.238, 11.872], [-4.534, 2.621, 11.891], [-6.049, 5.238, 11.882], [0.006, 0.003, 11.884], [-1.507, 2.621, 11.884], [-3.023, 5.238, 11.891], [-10.578, 4.365, 13.412], [-12.083, 6.987, 13.404], [-7.562, 4.361, 13.418], [-9.073, 1.751, 13.404], [-4.542, 4.359, 13.415], [-6.053, 1.75, 13.406], [0.006, 1.743, 13.42], [-1.505, 4.367, 13.406], [-3.016, 1.743, 13.415], [-9.073, 3.492, 13.404], [-10.578, 6.113, 13.411], [-6.051, 3.494, 13.404], [-7.564, 6.117, 13.416], [-3.016, 3.501, 13.422], [-4.542, 0.884, 13.422], [-12.084, 3.492, 13.404], [0.008, 3.5, 13.418], [-1.508, 0.878, 13.404], [-3.421, 5.235, 15.13], [-4.087, 7.852, 15.155], [-6.718, 7.867, 15.307], [-9.274, 7.862, 15.396], [-11.812, 7.861, 15.389], [-14.375, 7.872, 15.285], [-6.2, 5.248, 15.037], [-9.099, 5.245, 15.012], [-12.047, 10.479, 15.014], [-14.932, 10.488, 15.045], [-2.398, 3.926, 17.281], [-2.401, 6.563, 17.284], [-5.113, 6.541, 17.286], [-7.83, 6.532, 17.324], [-10.557, 6.521, 17.335], [-13.284, 6.536, 17.319], [-5.11, 9.184, 17.288], [-7.829, 9.208, 17.32], [-10.558, 9.207, 17.334], [-13.286, 9.208, 17.317], [-3.756, 5.251, 19.352], [-3.756, 7.869, 19.352], [-6.477, 7.869, 19.352], [-9.197, 7.869, 19.352], [-11.917, 7.869, 19.352], [-14.637, 7.869, 19.352], [-6.477, 5.251, 19.352], [-9.197, 5.251, 19.352], [-11.917, 10.486, 19.352], [-14.637, 10.486, 19.352], [-2.396, 3.942, 21.298], [-2.396, 6.56, 21.298], [-5.116, 6.56, 21.298], [-7.837, 6.56, 21.298], [-10.557, 6.56, 21.298], [-13.277, 6.56, 21.298], [-5.116, 9.177, 21.298], [-7.837, 9.177, 21.298], [-10.557, 9.177, 21.298], [-13.277, 9.177, 21.298]]}, "work_of_adhesion_is_capped": "The calculated work to part is larger than the metal's own work of cohesion, so the work of adhesion is the latter. The work to part is the interface's, and a margin of under about 0.1 J/m² doesn't settle which would break first.", "notes_on_the_results": {"warnings": ["By PET-MAD's energies of known phases, these two would react, by 0.11 eV an atom. This is their contact before any new phase has grown."]}, "run_times": ["search of a film's placings with PET-MAD (121 atoms): 64 s on 16 vCPUs (AMD EPYC).", "r²SCAN+rVV10 relaxation of a slab, 5 runs (40 to 121 atoms): 50 to 482 s each on 16 vCPUs (AMD EPYC, Intel Xeon)."]}